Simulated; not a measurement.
{"formula": "Ba3YSe4", "space_group": "Cmmm", "property": "electric field gradients and quadrupole couplings", "method": {"name": "r²SCAN+rVV10", "program": "dft", "known_error": "In our tests on 74 crystals, 83 quadrupole couplings of various elements lay typically 10% from the measured ones, and within 25% four times in five, though small ones can be far off."}, "notes": ["The gradients are for atoms at rest. Vzz is the tensor's principal value of largest size. A coupling is the size of eQVzz/h, for the isotope's tabulated quadrupole moment Q (Stone, IAEA, INDC(NDS)-0833, 2021). A site's number counts its element's sites in the structure's order."], "caution": "Some of these results are doubtful; see the notes after them.", "structure": {"cell": {"a": 9.08, "b": 12.712, "c": 4.453}, "sites": [["Ba", "2a", 0, 0, 0], ["Ba", "4f", 0.25, 0.25, 0.5], ["Y", "2b", 0.5, 0, 0], ["Se", "4h", 0.2783, 0, 0.5], ["Se", "4i", 0, 0.2678, 0]], "relaxed_in": "r²SCAN+rVV10", "starting_structure": "a guess, made by putting other elements into a known structure and scaling its cell"}, "values": {"sites": {"Ba1": {"Vzz_1e21_V_per_m2": -2.76, "asymmetry": 0.49, "Vzz_axis": "along a", "isotope": "137Ba", "quadrupole_coupling_size_MHz": 15.7, "highest_NQR_line_MHz": 8.17}, "Ba2": {"Vzz_1e21_V_per_m2": -4.75, "asymmetry": 0.89, "Vzz_axis": "at 46° to its shortest bond (to Se)", "isotope": "137Ba", "quadrupole_coupling_size_MHz": 27.1, "highest_NQR_line_MHz": 15.2}, "Y": {"Vzz_1e21_V_per_m2": -1.81, "asymmetry": 0.87}, "Se1": {"Vzz_1e21_V_per_m2": -7.82, "asymmetry": 0.26}, "Se2": {"Vzz_1e21_V_per_m2": 7.5, "asymmetry": 0.15}}}, "ground_state": {"method": "r²SCAN+rVV10", "program": "dft", "energy_above_hull_meV_per_atom": 47, "magnetic_order": "none"}, "notes_on_the_results": {"notes": ["At Y, Se1 and Se2, a coarser mesh of k-points may change the gradient by up to a quarter, or by 0.04 × 10²¹ V/m² where it is small.", "Where the asymmetry is near 1, Vzz's sign and axis say little."]}, "run_times": {"this_property": ["r²SCAN+rVV10 single point with electric field gradients, 2 runs (8 atoms): 17 s (686 k-points) and 20 s (1,458 k-points) on 16 vCPUs (AMD EPYC)."]}}